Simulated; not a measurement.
{"formula": "Cs2SeOF4", "space_group": "Cmcm", "property": "relaxed structure and formation energy", "method": {"name": "r²SCAN", "program": "dft", "known_error": "On oxides and halides in our tests, it missed measured formation enthalpies by 0.07 eV per atom and volumes by 1% on average. Its competing phases and elements may have used any of our builds. Put on one zero, their energies agreed within 0.13 meV per atom in nine of ten, but about one magnetic run in fifty ended in another state."}, "notes": ["A learned potential took the relaxation's first steps, and DFT finished it. No distortion of lower symmetry was looked for, except any that an order of spins or orbitals brings, so the crystal may be unstable against one.", "The hull is built from a list of measured and predicted phases of these elements, in the same method. Most of those were relaxed by a learned potential and then loosely by DFT, which in a few left the potential's cell as it was.", "A label such as Cs1 counts that element's sites, in the structure's order.", "The formation energy is relative to bcc Cs, trigonal Se, O₂ molecules and F₂ molecules.", "Our list of phases has no other structure of this formula, so none was compared.", "The gap of a halide in r²SCAN is typically 25 to 35% too narrow, by our tests."], "values": {"formation_energy_eV_per_atom": -2.286, "energy_above_hull_meV_per_atom": 0, "cohesive_energy_eV_per_atom": 3.57, "band_gap_eV": 5.66, "gap_is_direct": false, "least_direct_gap_eV": 5.71, "density_g_per_cm3": 4.33, "volume_Å3_per_atom": 20.92, "magnetic_order": "none", "dimensions_of_bonding": 3, "is_polar": false, "nearest_neighbours_Å": {"Se–O": 1.61, "Se–F": 1.99, "Cs–F": 2.97}, "neighbours": {"Cs1": "8 F (4 at 2.97 and 4 at 3.26 Å) and 1 O at 3.19 Å", "Cs2": "8 F (4 at 3.15 and 4 at 3.19 Å) and 4 O (2 at 3.27 and 2 at 3.58 Å) [distorted CsF₈O₄ cuboctahedron]", "Se": "1 O at 1.61 Å and 4 F at 1.99 Å [SeOF₄ square pyramid]", "O": "1 Se at 1.61 Å and 5 Cs (1 at 3.19, 2 at 3.27 and 2 at 3.58 Å)", "F": "1 Se at 1.99 Å and 4 Cs at 2.97 to 3.26 Å"}, "shortest_distances_of_other_pairs_Å": {"Cs–Se": 3.85, "Cs–Cs": 3.86}, "lowest_mixture_of_other_formulas": [{"formula": "Cs3SeF7", "space_group": "P4/mbm", "share_of_atoms": 0.688, "formation_energy_eV_per_atom": -2.487, "structure_is_from": "Alexandria"}, {"formula": "CsSeO2F", "space_group": "Cm", "share_of_atoms": 0.312, "formation_energy_eV_per_atom": -1.676, "structure_is_from": "our own calculations"}], "energy_above_that_mixture_meV_per_atom": -53}, "structure": {"cell": {"a": 6.467, "b": 14.47, "c": 7.152}, "sites": [["Cs", "4c", 0, 0.0506, 0.25], ["Cs", "4c", 0, 0.738, 0.25], ["Se", "4c", 0, 0.3825, 0.25], ["O", "4c", 0, 0.271, 0.25], ["F", "16h", 0.2213, 0.3888, 0.0561]], "relaxed_in": "r²SCAN", "before_relaxation": {"source": "a calculated one, made by putting other elements into a structure from the Materials Project or the Crystallography Open Database and relaxing it with the learned potential PET-OMat", "space_group": "Cmcm", "cell": {"a": 6.629, "b": 14.991, "c": 7.201}, "sites": [["Cs", "4c", 0, 0.0539, 0.25], ["Cs", "4c", 0, 0.7401, 0.25], ["Se", "4c", 0, 0.3794, 0.25], ["O", "4c", 0, 0.2701, 0.25], ["F", "16h", 0.219, 0.3881, 0.0545]]}}, "notes_on_the_results": {"notes": ["The relaxed crystal is itself among the listed phases, one built by analogy with a form of K₂SeOF₄.", "No moments survive from a start with parallel spins.", "The band gap is indirect, from a point near k = (0.56, 0, 0) to a point near k = (0, 0, 0.25). The least direct gap lies at a point near k = (0, 0, 0.25). Here k is in the reciprocal axes of the conventional cell."]}, "run_times": {"relaxation_and_ground_state": ["The learned potential PET-MAD, first guess at the structure, which DFT may not use (16 atoms): 15 s on 4 vCPUs (AMD EPYC).", "r²SCAN single point, 2 runs (16 atoms): 19 s (120 k-points) and 20 s (36 k-points, spin-polarised) on 4 vCPUs.", "r²SCAN relaxation (16 atoms, 36 k-points, 5 steps): 21 s on 4 vCPUs (AMD EPYC).", "r²SCAN single point with band energies (16 atoms, 36 k-points, bands at 49 k-points): 10 s on 16 vCPUs (AMD EPYC).", "r²SCAN single point with band energies (16 atoms, 36 k-points, bands at 15 k-points): 15 s on 4 vCPUs (AMD EPYC).", "Together these used 8.7 vCPU-minutes."]}}